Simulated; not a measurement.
{"formula": "CoAu3Al6", "space_group": "P3m1", "property": "relaxed structure and formation energy", "method": {"name": "r²SCAN", "program": "our DFT code", "known_error": "On alloys and other crystals with few anions or none in our tests, it missed measured formation enthalpies by 0.05 eV per atom and volumes by 1.5% on average. Its competing phases and elements may have used any of our builds. Put on one zero, their energies agreed within 0.13 meV per atom in nine of ten, but about one magnetic run in fifty ended in another state."}, "notes": ["A learned potential took the relaxation's first steps, and DFT finished it. No distortion of lower symmetry was looked for, except any that an order of spins or orbitals brings, so the crystal may be unstable against one.", "The values with spin–orbit coupling rest on a further run, with no atom moved. All the others leave it out. In our tests on six compounds, our DFT code and VASP differed by 0.01 eV per atom on average in the coupling's effect on the formation energy.", "The hull is built from a list of measured and predicted phases of these elements, in the same method. Most of those were relaxed by a learned potential and then loosely by DFT, which in a few left the potential's cell as it was.", "In our tests the cohesive energies of 22 transition metals missed by 0.4 eV per atom on average, and a compound carries its elements' errors in proportion.", "The states at the Fermi level are averaged over about 0.1 eV.", "A label such as Au1 counts that element's sites, in the structure's order.", "The formation energy is relative to ferromagnetic fcc Co (lower in r²SCAN than its usual form), fcc Au and fcc Al.", "Our list of phases has no other structure of this formula, so none was compared.", "r²SCAN puts the magnetic metals Cr, Fe and Co too low in energy beside many of their compounds, so one that has been made can seem unstable, most of all where that element is among its competing phases. In our tests, the formation energies of CoSb, Co₂P, Zr₂Co, HfCo₂, FeGe, FeSi and Cr₃Si lay about 0.1 to 0.2 eV per atom above measured ones, but those of Pt's alloys with Cr or Fe (CrPt₃, FePt, FePt₃ and Fe₃Pt) lay about as far below."], "structure": {"cell": {"a": 4.234, "c": 10.481}, "sites": [["Co", "1a", 0, 0, 0], ["Au", "1a", 0, 0, 0.4777], ["Au", "1b", "1/3", "2/3", 0.1561], ["Au", "1b", "1/3", "2/3", 0.6707], ["Al", "1a", 0, 0, 0.2356], ["Al", "1a", 0, 0, 0.7744], ["Al", "1b", "1/3", "2/3", 0.3968], ["Al", "1b", "1/3", "2/3", 0.9113], ["Al", "1c", "2/3", "1/3", 0.0317], ["Al", "1c", "2/3", "1/3", 0.578]], "relaxed_in": "r²SCAN", "before_relaxation": {"source": "a guess, made by putting other elements into another crystal's structure, and relaxing or resizing it with learned potentials", "space_group": "P3m1", "cell": {"a": 4.229, "c": 10.466}, "sites": [["Co", "1a", 0, 0, 0], ["Au", "1a", 0, 0, 0.4815], ["Au", "1b", "1/3", "2/3", 0.1555], ["Au", "1b", "1/3", "2/3", 0.6688], ["Al", "1a", 0, 0, 0.2359], ["Al", "1a", 0, 0, 0.7761], ["Al", "1b", "1/3", "2/3", 0.3953], ["Al", "1b", "1/3", "2/3", 0.9112], ["Al", "1c", "2/3", "1/3", 0.0327], ["Al", "1c", "2/3", "1/3", 0.5773]]}}, "values": {"formation_energy_eV_per_atom": -0.407, "energy_above_hull_meV_per_atom": 72, "cohesive_energy_eV_per_atom": 4.06, "band_gap_eV": 0.0, "states_at_fermi_level_per_eV_per_atom": 0.18, "unenhanced_sommerfeld_coefficient_mJ_per_K2_per_mol_of_atoms": 0.42, "density_g_per_cm3": 8.28, "volume_Å3_per_atom": 16.27, "magnetic_order": "none", "formation_energy_with_spin_orbit_eV_per_atom": -0.435, "band_gap_with_spin_orbit_eV": 0.0, "states_at_fermi_level_with_spin_orbit_per_eV_per_atom": 0.18, "dimensions_of_bonding": 3, "is_polar": true, "nearest_neighbours_Å": {"Co–Al": 2.36, "Au–Al": 2.52}, "neighbours": {"Co": "8 Al (1 at 2.36, 4 at 2.47 and 3 at 2.62 Å) and 3 Au at 2.94 Å", "Au1": "8 Al (7 at 2.54 to 2.66 and 1 at 3.11 Å)", "Au2": "8 Al at 2.52 to 2.77 Å and 3 Co at 2.94 Å", "Au3": "8 Al at 2.52 to 2.87 Å", "Al1": "1 Co at 2.47 Å, 4 Au (1 at 2.54 and 3 at 2.58 Å) and 3 Al at 2.97 Å", "Al2": "1 Co at 2.36 Å, 4 Au (3 at 2.68 and 1 at 3.11 Å) and 6 Al (3 at 2.83 and 3 at 3.20 Å)", "Al3": "5 Au (1 at 2.52, 3 at 2.59 and 1 at 2.87 Å) and 6 Al (3 at 2.97 and 3 at 3.10 Å)", "Al4": "2 Au at 2.52 and 2.57 Å, 3 Co at 2.62 Å and 6 Al (3 at 2.75 and 3 at 2.83 Å)", "Al5": "3 Co at 2.47 Å, 3 Al at 2.75 Å and 3 Au at 2.77 Å", "Al6": "6 Au (3 at 2.63 and 3 at 2.66 Å) and 6 Al (3 at 3.10 and 3 at 3.20 Å)"}, "shortest_distances_of_other_pairs_Å": {"Au–Au": 3.17}, "lowest_mixture_of_other_formulas": [{"formula": "AuAl2", "space_group": "Fm-3m", "share_of_atoms": 0.69, "formation_energy_eV_per_atom": -0.483, "structure_is_from": "the Materials Project"}, {"formula": "CoAl", "space_group": "Pm-3m", "share_of_atoms": 0.2, "formation_energy_eV_per_atom": -0.537, "structure_is_from": "the Materials Project"}, {"formula": "Au7Al4", "space_group": "P2_1/m", "share_of_atoms": 0.11, "formation_energy_eV_per_atom": -0.349, "structure_is_from": "our own calculations"}], "energy_above_that_mixture_meV_per_atom": 72}, "notes_on_the_results": {"notes": ["The relaxed crystal is itself among the listed phases, one built by analogy with a form of CoCu₃Al₆.", "No lower state came from starting with parallel or opposed spins."]}, "run_times": {"relaxation_and_ground_state": ["The learned potential PET-OMat, first guess at the structure, which DFT may not use (10 atoms): 11 s on 4 vCPUs (AMD EPYC).", "Our DFT code, r²SCAN single point, 7 runs (10 atoms): from 7 s (288 k-points, light settings) to 20 s (576 k-points) on 4 vCPUs (AMD EPYC), summing to 88 s.", "Our DFT code, r²SCAN single point, 3 runs (20 atoms, 144 k-points, spin-polarised, light settings): 13 to 29 s each on 16 vCPUs (AMD EPYC), summing to 66 s.", "Our DFT code, r²SCAN relaxation, 2 runs (10 atoms): 8 s (243 k-points, 6 steps) and 14 s (576 k-points, 4 steps) on 16 vCPUs (AMD EPYC).", "Our DFT code, r²SCAN single point with band energies (10 atoms, 243 k-points, bands at 192 k-points): 10 s on 16 vCPUs (AMD EPYC).", "Our DFT code, r²SCAN single point with density of states (10 atoms, 144 k-points, 1,152-point k-mesh for the density of states): 12 s on 16 vCPUs (AMD EPYC).", "Our DFT code, r²SCAN+SOC single point with density of states (10 atoms, 144 k-points, 1,152-point k-mesh for the density of states): 18 s on 16 vCPUs (AMD EPYC).", "Together these used 41 vCPU-minutes."]}}